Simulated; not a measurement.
{"formula": "Zr3O", "space_group": "R-3c", "property": "surface energy and work function", "of": {"face": "(0 0 0 1)", "termination": "half a plane of O, with 3 Zr at 1.30 Å beneath it as cut"}, "method": {"name": "r²SCAN on a slab", "program": "dft", "known_error": "In our r²SCAN tests, work functions were 0.2 eV too low on average and up to 0.7 (37 faces of 16 crystals), and five elements' mean surface energies within 21% of measurement; compounds' are untested."}, "notes": ["The surface stress is rough: in our test on one face of a metal, it went from 0.8 to 1.9 N/m with the mesh and the thickness.", "The cut leaves half of one plane on each side, and a face that ends in a whole plane can have very different values.", "The cut breaks 32.5 Zr–Zr (3.20 to 3.24 Å) and 10.8 Zr–O (2.27 Å) bonds per nm², for the two new faces together.", "The slab is bare and stoichiometric. A learned potential (PET-OMat) chose its cut and starting positions, from which r²SCAN relaxed it. A reconstruction may have been missed, and no other thickness was tried."], "values": {"surface_energy_J_per_m2": 1.92, "work_function_eV": 4.12, "tensile_surface_stress_averaged_over_directions_N_per_m": 0.9, "outer_atoms_move_out_from_slab_middle_A": {"O": -0.32}}, "structure": {"cell": {"a": 5.656, "c": 15.581}, "sites": [["Zr", "18e", 0.3419, 0, 0.25], ["O", "6b", 0, 0, 0]], "relaxed_in": "r²SCAN", "starting_structure": "a measured one from the Crystallography Open Database", "slab": {"atoms": 48, "thickness_A": 15.6, "surface_cell": {"a": 5.66, "b": 9.8, "gamma": 90.0}}}, "ground_state": {"method": "r²SCAN", "program": "dft", "energy_above_hull_meV_per_atom": 0, "magnetic_order": "none"}, "notes_on_the_results": {"notes": ["Another cut of this face gives 1.94 J/m², as the mean of its two sides."]}, "run_times": {"this_property": ["The learned potential PET-OMat, screening and relaxations of candidate slabs, 3 runs (at most 112 atoms): from 38 s (1 face) to 2.5 min (13 faces) on 16 vCPUs (Intel Xeon), summing to 4.0 min.", "r²SCAN relaxation in a fixed cell, 5 runs (cell with vacuum): from 1.9 min (24 atoms, 49 k-points, 5 steps) to 15 min (80 atoms, 12 k-points, 7 steps) on 16 vCPUs (AMD EPYC), summing to 49 min.", "r²SCAN single point, 9 runs: from 17 s (24 atoms, 100 k-points, cell with vacuum) to 7.5 min (80 atoms, 30 k-points, cell with vacuum) on 16 vCPUs (AMD EPYC), summing to 19 min.", "r²SCAN single point (8 atoms, 1,300 k-points): 36 s on 4 vCPUs (AMD EPYC).", "Together these used 19 vCPU-hours.", "These runs were for 5 cuts of its faces together."]}}